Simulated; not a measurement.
{"formula": "NaCa2Si3O8(OH)", "space_group": "P-1", "property": "orbital make-up of the electronic states", "method": {"name": "r²SCAN, with Löwdin's projections of the states", "program": "our DFT code", "known_error": "In our tests on 61 crystals, our DFT code and VASP agreed within 0.05 eV on a centre and 1 point on a share nine times in ten, but another choice of orbitals often changes a share by 10 to 60% of itself, and typically moves a centre by 0.1 eV, or by 0.3 for an early metal's d and 0.7 for a metal's p."}, "notes": ["Our DFT code projects the states on free atoms' orbitals, made orthogonal by Löwdin's method, and our own script averages over energy, so counts and shares are approximate.", "A shell's centre is the mean energy of the middle 80% of its filled states, over all its element's atoms, and its marks are the means around their 10% and 90% points. Its count includes its share of the bonds, so a formally empty shell has one too.", "What a shell has below the lowest energy that is counted, as in the 2s bands of N, O and F, is left out, so its count can be short.", "Energies are from the valence-band top, and states are counted down to −12 eV. A shell may have gaps between its marks, so its centre is a mean and needn't be a level. Weight in a distant band can pull a mark far out, and the centre too.", "The shares of the highest filled and the lowest empty state are means over any states that are degenerate with them. Those within 0.3 eV can differ, since a flatter band nearby can outweigh that state.", "The empty d shell of Ca is projected on for the shares, and not for the counts.", "The d shell of Ca is wide enough to take in part of the neighbours' states, so its weight in the filled states can be too high.", "The remaining notes are on the crystal's structure and ground state.", "The gap in r²SCAN is typically 20 to 30% too narrow, by our tests."], "caution": "Some of these results are doubtful; see the notes after them.", "values": {"filled_shells": {"H 1s": {"electrons_per_atom": 0.4, "centre_eV": -6.5, "lower_mark_eV": -8.1, "upper_mark_eV": -4.3}, "Si 3p": {"electrons_per_atom": 0.9, "centre_eV": -4.06, "lower_mark_eV": -6.9, "upper_mark_eV": -1.6}, "O 2p": {"electrons_per_atom": 5.2, "centre_eV": -2.28, "lower_mark_eV": -5.7, "upper_mark_eV": -0.4}}, "shares_within_0.3_eV_of_the_valence_band_top_percent": {"O 2p": 96, "Ca 3d": 2, "Si 3p": 1, "the rest": 2}, "shares_within_0.3_eV_of_the_conduction_band_bottom_percent": {"Ca 3d": 3, "O 2p": 3, "H 1s": 1, "Si 3p": 1, "the rest": 92}, "shares_of_the_highest_filled_state_percent": {"O 2p": 96, "Ca 3d": 2, "Si 3p": 1, "the rest": 2}, "shares_of_the_lowest_empty_state_percent": {"Ca 3d": 3, "O 2p": 1, "H 1s": 1, "the rest": 95}}, "structure": {"cell": {"a": 7.027, "b": 7.033, "c": 7.971, "alpha": 102.44, "beta": 95.27, "gamma": 90.71}, "sites": [["Na", "2i", 0.1579, 0.2444, 0.4459], ["Ca", "2i", 0.3572, 0.9049, 0.1441], ["Ca", "2i", 0.3588, 0.4159, 0.1528], ["H", "2i", 0.032, 0.1354, 0.1639], ["Si", "2i", 0.1536, 0.5466, 0.784], ["Si", "2i", 0.1637, 0.0989, 0.7797], ["Si", "2i", 0.3552, 0.7645, 0.5486], ["O", "2i", 0.0405, 0.9946, 0.1858], ["O", "2i", 0.0431, 0.3464, 0.1808], ["O", "2i", 0.1137, 0.3085, 0.7346], ["O", "2i", 0.2256, 0.5895, 0.6022], ["O", "2i", 0.2263, 0.9644, 0.5986], ["O", "2i", 0.3224, 0.6038, 0.9388], ["O", "2i", 0.3267, 0.1125, 0.936], ["O", "2i", 0.3746, 0.7132, 0.3458], ["O", "2i", 0.4461, 0.2028, 0.3296]], "relaxed_in": "r²SCAN", "starting_structure": "a measured one from the Crystallography Open Database"}, "ground_state": {"method": "r²SCAN", "program": "our DFT code", "energy_above_hull_meV_per_atom": 0, "magnetic_order": "none"}, "notes_on_the_results": {"notes": ["The rest of the states lies in shells that aren't named, such as most elements' outer s, or in no orbital, as between the atoms. At the conduction-band bottom it is so large that the named shells are a poor description. Most metals' empty p shells aren't projected on, so their neighbours' counts and shares take in part of that weight."]}, "run_times": {"this_property": ["Our DFT code, r²SCAN single point with density of states, 2 runs (32 atoms, 4×4×4 k-mesh, 448-point k-mesh for the density of states): 89 s to 1.9 min each on 16 vCPUs (AMD EPYC).", "Of these, the runs added for the analysis of the shells (methods run: r²SCAN) used 30 vCPU-minutes.", "Of these, the runs added for the analysis of the band edges (methods run: r²SCAN) used 24 vCPU-minutes.", "A calculation may also rest on runs that weren't added for it."]}}